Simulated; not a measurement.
{"formula": "Sr2SnSi2", "space_group": "Cmmm", "property": "electric field gradients and quadrupole couplings", "method": {"name": "r²SCAN", "program": "dft", "known_error": "In our tests on 74 crystals, 83 quadrupole couplings of various elements lay typically 10% from the measured ones, and within 25% four times in five, though small ones can be far off."}, "notes": ["The gradients are for atoms at rest. Vzz is the tensor's principal value of largest size. A coupling is the size of eQVzz/h, for the isotope's tabulated quadrupole moment Q (Stone, IAEA, INDC(NDS)-0833, 2021).", "Spin–orbit coupling is left out, which can move the gradients at and beside Sn. In our tests it moved some heavy elements' by next to nothing, and Bi's in Bi₂Se₃ by over half."], "caution": "Some of these results are doubtful; see the notes after them.", "values": {"sites": {"Sr": {"Vzz_1e21_V_per_m2": 2.58, "asymmetry": 0.23, "Vzz_axis": "along b", "isotope": "87Sr", "quadrupole_coupling_size_MHz": 19.0, "highest_NQR_line_MHz": 3.15}, "Sn": {"Vzz_1e21_V_per_m2": -23.6, "asymmetry": 0.73}, "Si": {"Vzz_1e21_V_per_m2": -2.38, "asymmetry": 0.45}}}, "structure": {"cell": {"a": 3.904, "b": 14.781, "c": 4.686}, "sites": [["Sr", "4i", 0, 0.1283, 0], ["Sn", "2c", 0.5, 0, 0.5], ["Si", "4j", 0, 0.2963, 0.5]], "relaxed_in": "r²SCAN", "starting_structure": "a calculated one, made by putting other elements into a structure from the Materials Project or the Crystallography Open Database and relaxing it with the learned potential PET-OMat"}, "ground_state": {"method": "r²SCAN", "program": "dft", "energy_above_hull_meV_per_atom": 53, "magnetic_order": "none"}, "notes_on_the_results": {"notes": ["At Sn and Si, a coarser mesh of k-points may change the gradient by up to a quarter, or by 0.04 × 10²¹ V/m² where it is small."]}, "run_times": {"this_property": ["r²SCAN single point with electric field gradients (5 atoms, 2,940 k-points): 12 s on 16 vCPUs (AMD EPYC).", "r²SCAN single point with electric field gradients (5 atoms, 1,512 k-points): 29 s on 4 vCPUs (Intel Xeon).", "Together these used 5.1 vCPU-minutes."]}}